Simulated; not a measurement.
{"material": "amorphous SiO₂/largely crystalline HfO₂ with an oxide layer of 50% Ge and 50% La, at 3.6×10¹⁴ cations/cm²", "family": "thinner and thicker dipole layers between amorphous silica and largely crystalline hafnia", "design": {"dopant": "La", "codopant": "Ge", "share": 50, "cations": 4}, "added_cations_1e14_per_cm2": {"Ge": 1.81, "La": 1.81}, "method": "Learned potentials made this structure. NEP89 quenched the two films, and PET-MAD relaxed them, and then, with every mass set to 25 u, melted the middle of the stack at 5000 K, held it at 3200 K for 4.5 ps, cooled it to 1400 K in 9 ps and then to 100 K, and relaxed it. r²SCAN at 500 eV (PAW, Γ point, dipole correction) then relaxed it for up to 12 steps, towards 0.12 eV/Å. Atoms tagged 0 stayed where the potentials put them, and those tagged 2 moved as one body. The undoped stacks' and crystalline oxides' values were calculated beforehand in the DFT code, with the same PAW files. A threshold shift is the vacuum step of a blank, which is the same stack with a layer of HfO₂, less this stack's. The blank's layer has as many cations as this one. What HSE06 adds to the blank is taken from a blank with eight. No cell was tested for whether bonds still join the silica to the hafnia.", "check_against_measurements": "At this dose the method failed its check. With La, Al and Y, mean shifts from the blank were 0.165 V off, where predicting no shift gives 0.166, though the three came out in the measured order. From the stack with no layer, which wasn't the check's zero, they were 0.05 V off. The measured values were interpolated or scaled from other doses, and the other elements and quantities are unchecked at this one. No measured shift was compared for Ge. Measured with La alone, in other stacks: −55 mV for each 10¹⁴/cm² (Suarez-Segovia et al., IEEE Electron Device Letters), and −0.35 V from a cap of unknown dose (Sato et al., VLSI Symposium 2008).", "limits": "There is no silicon channel, gate metal or fixed charge, and the layer was put at the interface by hand. The potentials have no explicit long-range electrostatics. PET-MAD's energies favour large dipoles more than r²SCAN's do, so it probably exaggerates differences between layers. The slab's free faces can set its gap. The melt's height is fixed by an assumed volume for each oxide, which the added thickness mostly repeats.", "note": "This is one small glass. Its step scatters from glass to glass by 0.6 to 1.2 V, depending on the layer, so only the mean of many is a prediction. A state's shares are as the DFT code divides it among the atoms, and another division would give other shares.", "zero_of_the_shifts": "The blank only adds HfO₂ to HfO₂, which should shift nothing, yet its vacuum step lies 0.21 ± 0.05 V from that of the stack with no layer, for an unknown cause. So the zero of these shifts is unsure by about that much, and those from the blank were mostly more negative than the measured ones.", "threshold_shift_of_all_cells_V": {"mean": -0.225, "standard_error": 0.069, "cells": 127, "mean_from_the_stack_with_no_layer": -0.007}, "r2SCAN": {"vacuum_step_hafnia_less_silica_eV": 0.72, "slab_gap_eV": 3.486, "highest_filled_state_shares": {"O": 0.95, "Si": 0.0, "Hf": 0.05, "Ge": 0.0, "La": 0.0}, "lowest_empty_state_shares": {"O": 0.72, "Si": 0.24, "Hf": 0.0, "Ge": 0.0, "La": 0.04}, "threshold_shift_V": -1.527, "largest_force_left_eV_per_angstrom": 0.116, "dopants": {"Ge": {"effective_coordination_number": 4.22, "oxygen_bond_angstrom": 1.792, "share_of_its_oxygens_on_Si": 0.0, "share_of_its_oxygens_on_Hf": 1.0}, "La": {"effective_coordination_number": 4.14, "oxygen_bond_angstrom": 2.301, "share_of_its_oxygens_on_Si": 0.12, "share_of_its_oxygens_on_Hf": 1.0}}, "Si_O_Si_bridges": 47, "oxygens_on_one_Si": 2, "O_O_bonds": 0}, "HSE06_on_that_structure": {"vacuum_step_hafnia_less_silica_eV": 0.712, "slab_gap_eV": 4.371}, "structure_from_the_learned_potentials": {"cell_angstrom": [10.5, 10.5, 28.0], "elements": "O Si Si O O Si Si O O Si O O Si O O O O O Si O O O O O O O O O Si O O Si O O O Si Si O O O Si O O O Si O O Si O O Si Si Si O Si O O O O Si O O Si Si Si O Si Si O O O O Hf Hf O Hf Hf O O O Hf Hf O O O O O O O O O O Hf O O O Hf Hf Hf O O O O O O Hf O Hf O O O O O O O O O Hf Hf Hf O O O Hf O O O Hf O O Hf Hf Hf O O Hf O O Hf O O Hf O Hf Ge O La La O O O O O Ge O", "tags": "10001011111010010011000010101010111011110000100001011100011010100010011012111211221212221212222112122111222112121122222121111112121121222211112211111111111", "positions_angstrom": [[10.194, 0.013, 10.007], [2.773, 7.508, 6.079], [5.548, 6.995, 6.883], [3.584, 1.217, 7.824], [2.54, 1.308, 10.18], [3.217, 6.475, 8.589], [10.396, 4.995, 10.575], [2.879, 2.515, 12.452], [4.398, 10.02, 9.885], [4.564, 9.672, 11.487], [8.279, 2.523, 9.211], [2.497, 7.604, 7.678], [2.366, 1.161, 11.796], [8.548, 8.969, 5.921], [0.393, 4.509, 6.658], [10.275, 8.85, 12.16], [6.854, 7.806, 7.395], [10.115, 5.268, 9.02], [3.917, 1.006, 9.369], [2.898, 1.499, 15.272], [9.142, 8.653, 8.491], [6.147, 5.694, 6.121], [2.276, 0.732, 5.691], [8.913, 0.657, 7.458], [1.386, 4.421, 10.861], [10.33, 0.14, 5.314], [0.815, 0.817, 12.19], [8.212, 4.478, 7.365], [10.114, 10.39, 11.637], [4.796, 1.503, 5.541], [9.161, 4.104, 11.167], [2.027, 4.667, 6.611], [2.839, 6.518, 10.145], [8.623, 0.143, 12.165], [5.124, 2.038, 9.774], [0.05, 9.358, 8.912], [5.33, 3.634, 9.534], [3.322, 10.401, 12.24], [5.995, 10.286, 11.972], [1.946, 7.68, 12.404], [6.69, 4.342, 6.822], [7.545, 0.778, 5.198], [4.416, 7.71, 5.927], [2.776, 3.269, 6.202], [7.276, 0.558, 11.377], [5.593, 3.934, 7.964], [2.401, 5.958, 5.643], [9.656, 5.201, 7.473], [9.346, 6.672, 6.862], [7.292, 2.164, 11.621], [8.824, 0.057, 5.926], [2.879, 5.065, 10.931], [0.702, 7.776, 11.377], [0.897, 8.301, 9.856], [1.202, 10.078, 6.019], [2.55, 5.073, 8.099], [4.798, 6.534, 8.243], [10.31, 6.402, 11.407], [3.99, 4.233, 10.157], [6.364, 1.635, 5.955], [6.619, 4.253, 10.333], [6.475, 1.238, 7.537], [7.883, 3.264, 10.603], [3.366, 1.736, 6.308], [7.773, 1.135, 8.52], [0.888, 9.844, 7.609], [3.472, 7.168, 12.75], [8.456, 7.984, 7.187], [6.737, 3.186, 5.71], [9.878, 6.175, 14.885], [7.395, 0.192, 9.786], [1.851, 8.677, 5.425], [2.921, 3.186, 14.305], [4.617, 2.202, 22.377], [2.59, 9.117, 16.867], [1.062, 2.745, 18.738], [8.17, 5.446, 18.511], [2.866, 1.053, 22.801], [1.186, 4.05, 14.433], [8.032, 7.387, 18.19], [2.864, 10.119, 21.273], [6.369, 10.118, 21.272], [9.792, 2.064, 15.65], [4.616, 3.455, 20.795], [4.519, 8.086, 11.869], [6.369, 8.745, 22.742], [9.867, 8.744, 22.753], [8.127, 8.707, 20.79], [6.392, 4.835, 19.221], [2.864, 6.306, 22.802], [7.822, 10.38, 17.388], [4.617, 0.73, 20.986], [9.864, 4.864, 21.278], [8.116, 5.983, 20.982], [6.367, 1.053, 22.8], [2.866, 4.586, 19.187], [4.746, 3.538, 18.684], [4.616, 7.452, 22.374], [4.562, 6.152, 15.859], [1.108, 8.706, 20.79], [8.119, 3.457, 20.793], [9.692, 9.702, 19.061], [5.195, 4.477, 16.966], [0.025, 9.541, 16.383], [1.115, 0.734, 20.984], [2.863, 4.866, 21.28], [4.615, 5.98, 20.987], [3.037, 0.624, 16.997], [1.169, 0.785, 17.86], [6.368, 3.494, 22.748], [2.568, 6.023, 16.425], [8.118, 0.733, 20.981], [0.417, 7.336, 17.649], [0.832, 4.035, 17.222], [1.115, 3.455, 20.797], [2.862, 8.746, 22.741], [6.366, 6.305, 22.8], [8.118, 2.2, 22.375], [6.366, 4.866, 21.277], [6.6, 3.862, 15.479], [4.617, 8.705, 20.79], [6.505, 1.906, 15.916], [3.176, 2.291, 18.153], [9.72, 0.745, 17.075], [10.01, 5.072, 19.184], [6.352, 9.477, 19.207], [6.003, 1.991, 18.615], [8.118, 7.452, 22.373], [3.42, 5.555, 12.374], [9.862, 3.492, 22.751], [1.19, 9.021, 18.447], [4.385, 8.65, 18.585], [1.113, 7.453, 22.374], [4.922, 10.328, 17.186], [9.863, 6.301, 22.802], [9.866, 10.114, 21.275], [9.866, 1.049, 22.802], [1.114, 5.981, 20.986], [1.625, 5.852, 18.167], [8.232, 4.058, 14.218], [2.944, 10.045, 19.179], [10.027, 4.02, 15.532], [2.866, 3.495, 22.753], [1.115, 2.199, 22.38], [8.025, 8.996, 18.815], [9.749, 2.124, 18.579], [1.124, 7.789, 15.379], [8.194, 6.185, 13.583], [4.65, 4.094, 14.581], [3.684, 7.301, 14.314], [2.693, 7.461, 18.92], [8.187, 4.457, 16.8], [6.436, 5.986, 14.934], [6.336, 0.882, 17.329], [5.059, 7.376, 17.262]]}, "structure_after_r2SCAN": {"cell_angstrom": [10.5, 10.5, 28.0], "elements": "O Si Si O O Si Si O O Si O O Si O O O O O Si O O O O O O O O O Si O O Si O O O Si Si O O O Si O O O Si O O Si O O Si Si Si O Si O O O O Si O O Si Si Si O Si Si O O O O Hf Hf O Hf Hf O O O Hf Hf O O O O O O O O O O Hf O O O Hf Hf Hf O O O O O O Hf O Hf O O O O O O O O O Hf Hf Hf O O O Hf O O O Hf O O Hf Hf Hf O O Hf O O Hf O O Hf O Hf Ge O La La O O O O O Ge O", "tags": "10001011111010010011000010101010111011110000100001011100011010100010011012111211221212221212222112122111222112121122222121111112121121222211112211111111111", "positions_angstrom": [[10.239, 0.055, 9.974], [2.773, 7.508, 6.079], [5.548, 6.995, 6.883], [3.584, 1.217, 7.824], [2.571, 1.437, 10.21], [3.217, 6.475, 8.589], [10.41, 5.03, 10.59], [2.905, 2.707, 12.468], [4.402, 10.106, 9.91], [4.58, 9.77, 11.514], [8.283, 2.521, 9.195], [2.497, 7.604, 7.678], [2.424, 1.329, 11.841], [8.548, 8.969, 5.921], [0.393, 4.509, 6.658], [10.278, 8.931, 12.121], [6.854, 7.806, 7.395], [10.115, 5.268, 9.02], [3.92, 1.081, 9.386], [3.085, 2.051, 15.35], [9.142, 8.653, 8.491], [6.147, 5.694, 6.121], [2.276, 0.732, 5.691], [8.913, 0.657, 7.458], [1.417, 4.499, 10.871], [10.33, 0.14, 5.314], [0.876, 0.897, 12.183], [8.212, 4.478, 7.365], [10.179, 10.483, 11.61], [4.796, 1.503, 5.541], [9.241, 4.048, 11.134], [2.027, 4.667, 6.611], [2.857, 6.557, 10.14], [8.69, 0.275, 12.13], [5.137, 2.102, 9.771], [0.05, 9.358, 8.912], [5.361, 3.694, 9.552], [3.396, 10.574, 12.285], [6.052, 10.306, 11.985], [1.945, 7.758, 12.37], [6.69, 4.342, 6.822], [7.545, 0.778, 5.198], [4.416, 7.71, 5.927], [2.776, 3.269, 6.202], [7.303, 0.618, 11.378], [5.593, 3.934, 7.964], [2.401, 5.958, 5.643], [9.656, 5.201, 7.473], [9.346, 6.672, 6.862], [7.264, 2.223, 11.597], [8.824, 0.057, 5.926], [2.911, 5.133, 10.972], [0.689, 7.815, 11.376], [0.895, 8.306, 9.84], [1.202, 10.078, 6.019], [2.55, 5.073, 8.099], [4.798, 6.534, 8.243], [10.287, 6.453, 11.392], [4.052, 4.329, 10.2], [6.364, 1.635, 5.955], [6.686, 4.308, 10.277], [6.475, 1.238, 7.537], [7.918, 3.297, 10.588], [3.366, 1.736, 6.308], [7.773, 1.135, 8.52], [0.888, 9.844, 7.609], [3.463, 7.289, 12.778], [8.456, 7.984, 7.187], [6.737, 3.186, 5.71], [10.156, 6.736, 15.078], [7.408, 0.203, 9.792], [1.851, 8.677, 5.425], [3.11, 3.631, 14.248], [4.806, 2.844, 22.476], [2.768, 9.731, 17.001], [1.246, 3.342, 18.846], [8.335, 6.053, 18.615], [3.055, 1.696, 22.9], [1.402, 4.518, 14.497], [8.216, 8.001, 18.291], [3.053, 10.762, 21.373], [6.558, 10.76, 21.371], [9.924, 2.686, 15.747], [4.806, 4.097, 20.895], [4.484, 8.186, 11.846], [6.558, 9.387, 22.841], [10.056, 9.386, 22.853], [8.317, 9.349, 20.89], [6.547, 5.472, 19.306], [3.054, 6.948, 22.902], [8.01, 10.982, 17.495], [4.806, 1.372, 21.086], [10.053, 5.506, 21.377], [8.305, 6.625, 21.082], [6.557, 1.695, 22.9], [3.05, 5.224, 19.282], [4.91, 4.155, 18.797], [4.805, 8.095, 22.473], [4.652, 6.698, 16.037], [1.298, 9.349, 20.89], [8.308, 4.099, 20.893], [9.881, 10.323, 19.149], [5.316, 5.044, 17.031], [0.17, 10.2, 16.341], [1.305, 1.376, 21.084], [3.052, 5.508, 21.38], [4.804, 6.622, 21.087], [3.21, 1.237, 17.112], [1.338, 1.371, 17.956], [6.557, 4.137, 22.848], [2.687, 6.659, 16.606], [8.308, 1.376, 21.081], [0.594, 8.021, 17.78], [1.0, 4.656, 17.336], [1.305, 4.097, 20.897], [3.052, 9.388, 22.841], [6.556, 6.947, 22.9], [8.308, 2.842, 22.475], [6.556, 5.509, 21.377], [6.764, 4.435, 15.554], [4.807, 9.347, 20.89], [6.742, 2.493, 16.026], [3.351, 2.909, 18.241], [9.899, 1.354, 17.152], [10.208, 5.742, 19.274], [6.534, 10.093, 19.3], [6.173, 2.617, 18.703], [8.307, 8.095, 22.473], [3.433, 5.66, 12.415], [10.051, 4.134, 22.851], [1.391, 9.653, 18.615], [4.562, 9.27, 18.698], [1.302, 8.096, 22.474], [5.103, 10.95, 17.275], [10.052, 6.943, 22.902], [10.056, 10.757, 21.375], [10.056, 1.692, 22.902], [1.303, 6.623, 21.086], [1.727, 6.486, 18.355], [8.397, 4.725, 14.314], [3.16, 10.694, 19.278], [10.264, 4.621, 15.643], [3.056, 4.137, 22.852], [1.305, 2.842, 22.479], [8.213, 9.611, 18.924], [9.941, 2.739, 18.678], [1.326, 8.431, 15.524], [8.343, 6.91, 13.912], [4.858, 4.467, 14.603], [3.705, 7.556, 14.31], [2.863, 8.095, 19.068], [8.351, 5.107, 16.888], [6.49, 6.552, 15.052], [6.524, 1.487, 17.44], [5.195, 8.002, 17.331]]}, "run_times": ["melt and quench of 2 cells with the learned potential PET-MAD, 64 runs (155 atoms): 2,180 to 5,433 s each on 4 vCPUs (AMD EPYC, Intel Xeon).", "r²SCAN relaxation, 128 runs (155 atoms): 104 to 811 s each on 16 vCPUs (AMD EPYC, Intel Xeon).", "HSE06 single point, 4 runs (155 atoms): 494 to 588 s each on 16 vCPUs (AMD EPYC)."]}